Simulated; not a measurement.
{"subject": "Segregation of Ru in place of Sc to the coincidence interface of Al3Sc(111) with Ti(0001)", "series": ["Guests in place of Sc at the coincidence interface of Al3Sc(111) with Ti(0001), in which the guest changes", "Ru in place of Sc at the interfaces of Al3Sc (L12), in which the other material or the faces that meet changes"], "method": "Plane-wave PAW r²SCAN, at a cutoff of 450 eV, with no spin–orbit coupling, zero-point energy or entropy. The periodic cell has 120 sites and one guest for every 0.87 nm² of the interface, 10.0 Å from its images. Its size is fixed, and its second interface, whose atoms are held, is 14.2 Å away across the Al3Sc. The learned potential PET-MAD proposed forms at the interface from 20 starts. r²SCAN relaxed 2 of those forms, mostly the likeliest to be lowest. The perfect crystal, in a cell of 108 sites, was searched likewise. Throughout, the perfect crystal included, the guest replaces one Sc atom. It may prefer another sort of site, which isn't compared here. A guest beside a vacancy wasn't tried, and a large one may lie lower there. Nor was it tried on the sites of the Ti or inside that, where it may lie lower. Relaxations ran to 0.015 eV/Å, looser than the program's default, on 4 k-points with a Gaussian smearing of 0.25 eV. Each energy is a single point on 27 k-points, at a smearing of 0.15 eV, with a search for lower electronic states, extrapolated to no smearing. In those the program solves a few k-points and interpolates to the rest, which isn't its default, and the search's trials take a coarser mesh. The other cells' meshes are about as dense. The other methods are such single points on r²SCAN's lowest structures, scaled to their own volume of Al3Sc: PBEsol (360 eV, lengths × 0.9961) and RPBE (360 eV, lengths × 1.0128). Neighbours are an element's atoms up to 1.25 times as far as its nearest. A Bader charge is left out where the program warned that the basins are ill-defined. A segregation energy is a form's energy less that of the guest's lowest form in the perfect crystal, so a negative one means that the interface binds it. Whether the guest would dissolve or precipitate isn't tested.", "known_errors": "In our tests on 6 cases at interfaces, twice the area moved the lowest segregation energy by 0.04 eV on average (8% of the mean size, and at most 0.11 eV), and the change in the work of separation by 0.07 eV on average (8% of the mean size, and at most 0.18 eV). Harder searches on other potentials found a form over 0.05 eV lower, in the bulk or at the interface, in none of 20 random cases, and on the faces in 4 of 20. None of those tests had a compound wire or SiO2. ", "lab_check": "Too few measurements could be compared to pass or fail our segregation energies at interfaces. Against the only one, a loosely measured enthalpy at Al's interface with Al₂O₃, r²SCAN bound the guest too weakly, by 57% of the measured size.", "clean_interface": {"method": "r²SCAN", "surface_cells_of_wire_and_partner": [1, 4], "angle_between_their_shortest_lattice_vectors_deg": 0.0, "wire_strain_percent": 0, "partner_principal_strains_percent": [-1.6, -1.6], "wire_thickness_A": 14.2, "partner_thickness_A": 9.5, "wire_atoms_in_a_full_layer": 12, "wire_atoms_added_at_the_interface": 0, "wires_outer_layers": [{"atoms": 12, "spacing_from_the_partners_first_layer_A": 2.37}], "pairs_across_the_interface": {"Al-Ti": {"shortest_A": 2.79, "within_3.37_A": {"pairs_per_nm2": 31.1, "mean_A": 2.86}}, "Sc-Ti": {"shortest_A": 3.02, "within_3.96_A": {"pairs_per_nm2": 10.4, "mean_A": 3.02}}}, "work_of_separation_J_m2": 3.39, "work_of_parting_one_layer_within_the_wire_J_m2": 2.6, "found_by": "learned potentials' searches over translations and the number of the wire's formula units, with the lowest forms relaxed in r²SCAN. The orientation and termination were chosen, and the interface was kept sharp."}, "in_the_perfect_crystal": [{"form": "in place of Sc", "r²SCAN": {"site_without_the_guest": {"neighbours": "12 Al at a mean 2.89 Å", "Voronoi_volume_A3": 17.1}, "guest_off_that_site_A": 0.52, "guest_to_neighbours_A": {"Al": [2.5, 2.5, 2.54, 2.75, 2.76, 2.81, 2.83, 2.87, 2.88]}, "guest_Voronoi_volume_A3": 15.7, "largest_move_of_the_host_A": 0.13, "guest_Bader_charge_e": -2.85, "guest_Hirshfeld_moment_muB": 0.0}, "PBEsol": {"guest_Hirshfeld_moment_muB": 0.0}, "RPBE": {"guest_Hirshfeld_moment_muB": 0.0}}], "at_the_interface": [{"form": "in place of Sc, 1.3 Å from the plane", "such_places_per_nm2": 3.46, "r²SCAN": {"site_without_the_guest": {"neighbours": "9 Al at a mean 2.87 Å and 3 Ti at a mean 3.02 Å", "Voronoi_volume_A3": 17.4}, "guest_off_that_site_A": 0.35, "guest_to_neighbours_A": {"Al": [2.54, 2.54, 2.54, 2.8, 2.8, 2.8, 2.8, 2.8, 2.8], "Ti": [3.25, 3.25, 3.25]}, "guest_Voronoi_volume_A3": 15.7, "largest_move_of_the_host_A": 0.15, "guest_Hirshfeld_moment_muB": 0.0, "segregation_energy_eV": -1.51}, "PBEsol": {"guest_Hirshfeld_moment_muB": 0.0}, "RPBE": {"guest_Hirshfeld_moment_muB": 0.0}}, {"form": "in place of Sc, 3.6 Å from the plane", "such_places_per_nm2": 3.46, "r²SCAN": {"site_without_the_guest": {"neighbours": "12 Al at a mean 2.91 Å", "Voronoi_volume_A3": 17.5}, "guest_off_that_site_A": 0.31, "guest_to_neighbours_A": {"Al": [2.6, 2.61, 2.61, 2.8, 2.82, 2.82, 2.83, 2.85, 2.86, 3.07, 3.08, 3.14]}, "guest_Voronoi_volume_A3": 15.9, "largest_move_of_the_host_A": 0.12, "guest_Bader_charge_e": -2.51, "guest_Hirshfeld_moment_muB": 0.0, "segregation_energy_eV": -0.01}}], "lowest_form": {"segregation_energy_eV": {"r²SCAN": -1.51, "PBEsol": -1.42, "RPBE": -1.3}, "agreement": "The methods agree on the sign. In r²SCAN, PBEsol and RPBE the interface binds the guest. They span 0.21 eV, or 14% of the largest."}, "cohesion": {"method": "The cell is parted between its two materials by 13 Å of vacuum, with a dipole correction, and relaxed. The change in the work of separation is the guest's energy on the faces less that in its lowest form at the interface (Rice and Wang's measure), so a positive one strengthens it and a negative one embrittles it. This is ideal brittle parting, with no plasticity, and it matters only as far as the guest gathers there. r²SCAN relaxed 3 of the potential's forms on the faces. The two materials stay joined at the cell's second interface.", "lab_check": "This sort missed its lab check, of the sign of a guest's effect on adhesion. With the guest in the lowest form that counted on either face, r²SCAN (in some cases r²SCAN+rVV10) had the right sign in 12 of 13 cases where it lowers a measured adhesion, and in 6 of 11 where it raises one (3 of 11 before we found values on oxides' faces unsound, and stopped counting them). With the guest kept on the wire's face those were 9 of 13 and 9 of 11. Most of the measurements are loose, and a bare face can be far more reactive than a real one.", "doubts": ["Some of these results are doubtful; see the notes after them."], "with_the_guest_on_the_face_of_the_wire": {"form": "in place of Sc, 0.6 Å beneath the outermost plane of the face of Al3Sc, though open to the vacuum", "r²SCAN": {"site_without_the_guest": {"neighbours": "9 Al at a mean 2.88 Å"}, "guest_off_that_site_A": 0.43, "guest_to_neighbours_A": {"Al": [2.53, 2.53, 2.53, 2.86, 2.86, 2.87, 2.87, 2.87, 2.87]}, "largest_move_of_the_host_A": 0.11, "guest_Bader_charge_e": -2.63, "guest_Hirshfeld_moment_muB": 0.0, "change_in_work_function_eV": -0.05, "segregation_energy_eV": -1.22}, "PBEsol": {"guest_Hirshfeld_moment_muB": 0.0}, "RPBE": {"guest_Hirshfeld_moment_muB": 0.0}, "change_in_work_of_separation_eV_per_guest": {"r²SCAN": 0.29, "PBEsol": 0.25, "RPBE": 0.38}, "at_this_coverage": {"r²SCAN": {"J_m2": 0.05, "percent_of_the_clean_work": 1.6}}, "agreement": "The methods agree on the sign. In r²SCAN, PBEsol and RPBE it raises the work of separation of the interface. They span 0.13 eV, or 34% of the largest."}, "with_the_guest_on_the_face_of_the_other_material": {"form": "1.5 Å beyond the outermost plane of the face of Ti, with one Sc site left empty on the other face", "r²SCAN": {"site_without_the_guest": {"neighbours": "9 Al at a mean 2.88 Å"}, "guest_to_neighbours_A": {"Ti": [2.34, 2.34, 2.35]}, "largest_move_of_the_host_A": 0.18, "guest_Hirshfeld_moment_muB": 0.17, "change_in_work_function_eV": 0.1, "segregation_energy_eV": 1.11}, "PBEsol": {"guest_Hirshfeld_moment_muB": 0.0}, "RPBE": {"guest_Hirshfeld_moment_muB": 0.05}, "change_in_work_of_separation_eV_per_guest": {"r²SCAN": 2.63, "PBEsol": 2.22, "RPBE": 2.1}, "at_this_coverage": {"r²SCAN": {"J_m2": 0.49, "percent_of_the_clean_work": 14.3}}, "agreement": "The methods agree on the sign. In r²SCAN, PBEsol and RPBE it raises the work of this parting, which isn't the easiest. They span 0.53 eV, or 20% of the largest."}, "notes_on_the_results": {"doubts": ["In r²SCAN, PBEsol and RPBE, on the faces, the cell without the guest is magnetic, and the guest can change its moments.", "The clean Al3Sc parts more easily within itself, so this isn't where the joint would break, and its own atoms may also gain by staying on the other face."]}}, "structure": {"about": "The lowest form at the interface, relaxed in r²SCAN, in Å, from the guest outwards. The interface is normal to z.", "cell": [[8.669, 5.005, 0.0], [-8.669, 5.005, 0.0], [-2.89, 1.668, 23.633]], "atoms": "Ru 0.00 0.00 0.00; Al -1.44 -0.83 -1.92; Al 1.44 -0.83 -1.91; Al 0.00 1.67 -1.91; Al -1.37 -2.39 0.48; Al 1.37 -2.39 0.48; Al -2.76 0.02 0.48; Al 2.76 0.01 0.48; Al 1.39 2.39 0.48; Al -1.39 2.39 0.48; Ti -1.44 -0.83 2.79; Ti 1.44 -0.83 2.79; Ti 0.00 1.66 2.79; Sc 0.00 -3.37 -1.95; Sc -2.92 1.69 -1.95; Sc 2.92 1.69 -1.95; Ti 0.00 -3.46 2.70; Ti -3.00 1.73 2.70; Ti 3.00 1.73 2.70; Al 0.00 -1.67 -4.30; Al 1.45 0.84 -4.30; Al -1.45 0.84 -4.30; Al -2.87 -3.29 -1.90; Al 2.87 -3.29 -1.90; Al -4.29 -0.83 -1.90; Al 4.29 -0.83 -1.90; Al 1.42 4.14 -1.90; Al -4.23 -2.44 0.49; Al 4.23 -2.44 0.49; Al 0.00 4.89 0.49; Ti -2.82 -3.30 2.85; Ti 4.27 -0.80 2.85; Ti -4.27 -0.80 2.85; Ti -1.44 4.10 2.85; Ti 1.45 4.10 2.85; Ti 0.00 -1.70 5.01; Ti -1.47 0.85 5.01; Ti 1.47 0.85 5.01; Sc -2.88 -1.66 -4.28; Sc 2.88 -1.66 -4.28; Sc 0.00 3.33 -4.28; Sc -5.78 0.00 0.37; Sc 5.78 0.00 0.37; Ti -2.86 -1.65 5.16; Ti 2.86 -1.65 5.16; Ti 0.00 3.31 5.16; Al 1.44 -4.17 -4.31; Al -4.34 0.84 -4.31; Al 4.34 0.84 -4.31; Sc 0.00 0.00 -6.69; Ti -5.84 1.71 2.85; Ti -1.43 -4.18 5.09; Ti 4.34 0.86 5.09; Ti -2.91 3.33 5.09; Ti -4.33 0.86 5.09; Al 1.44 -2.50 -6.67; Al 2.89 0.00 -6.67; Al -1.44 -2.50 -6.67; Al 1.44 2.51 -6.67; Al -2.89 0.00 -6.67; Al -1.45 2.51 -6.67; Al -5.77 -1.67 -4.31; Al 5.77 -1.67 -4.31; Al 7.25 -0.87 -1.90; Ti -1.47 -0.85 7.54; Ti 0.00 1.69 7.54; Ti 1.47 -0.85 7.54; Ti -5.76 -1.68 5.09; Ti 2.88 1.66 7.44; Ti -2.88 1.66 7.44; Ti 0.00 -3.33 7.44; Al 0.00 -5.00 -6.67; Al 4.33 -2.50 -6.67; Al -4.34 -2.50 -6.67; Al 7.23 0.83 -4.31; Ti 4.31 -0.85 7.55; Ti 1.42 4.16 7.55; Ti -2.89 -3.30 7.55; Ti -1.42 4.16 7.55; Ti -4.31 -0.85 7.55; Sc 5.78 0.00 -6.69; Sc -5.78 0.00 -6.69; Ti -7.24 0.83 5.09; Al -1.43 -0.82 -9.06; Al 1.43 -0.82 -9.07; Al 0.00 1.65 -9.07; Sc 2.89 1.67 -9.04; Sc 0.00 -3.33 -9.04; Sc -2.89 1.67 -9.04; Ti -5.78 1.70 7.55; Ti 0.00 -1.68 9.77; Ti 1.45 0.84 9.77; Ti -1.46 0.84 9.77; Al 4.35 -0.82 -9.07; Al -4.35 -0.82 -9.07; Al 2.89 -3.36 -9.07; Ti 2.89 -1.67 9.97; Ti -2.89 -1.67 9.97; Ti 0.00 3.34 9.97; Ti -1.44 -4.16 9.77; Ti 4.32 0.84 9.77; Ti 2.89 3.33 9.77; Ti -4.32 0.84 9.77; Ti -2.89 3.33 9.77; Al 5.78 1.65 -9.07; Al 0.00 -1.61 -11.47; Al 1.40 0.81 -11.47; Al -1.40 0.81 -11.47; Al 7.21 -0.82 -9.07; Al -7.21 -0.82 -9.07; Sc 2.89 -1.67 -11.36; Sc -2.89 -1.67 -11.36; Sc 0.00 3.34 -11.36; Ti -7.24 0.84 9.77; Al 1.49 -4.20 -11.47; Al 4.38 0.81 -11.47; Al -4.38 0.81 -11.47; Al 5.78 -1.61 -11.47; Al -5.78 -1.61 -11.47; Al 7.18 0.81 -11.47"}, "run_times": ["relaxations with the learned potential PET-MAD, which propose the guest's sites, 3 runs (108 to 120 atoms): 72 to 91 s each on 16 vCPUs (AMD EPYC, Intel Xeon).", "r²SCAN relaxation, 6 runs (108 to 120 atoms): 72 to 754 s each on 8 vCPUs (AMD EPYC, AMD EPYC 9755, Intel Xeon).", "r²SCAN single point, with a search for lower electronic states, in the DFT code, 2 runs (108 atoms): 221 to 295 s each on 8 vCPUs (AMD EPYC).", "PBEsol stresses of the perfect crystal, for its lattice, in the DFT code (4 atoms): 5 s on 16 vCPUs (AMD EPYC).", "PBEsol single point, with a search for lower electronic states, in the DFT code, 4 runs (108 to 120 atoms): 75 to 443 s each on 8 vCPUs (AMD EPYC, AMD EPYC 9755, Intel Xeon).", "RPBE stresses of the perfect crystal, for its lattice, in the DFT code (4 atoms): 5 s on 16 vCPUs (AMD EPYC).", "RPBE single point, with a search for lower electronic states, in the DFT code, 4 runs (108 to 120 atoms): 100 to 520 s each on 8 vCPUs (AMD EPYC, Intel Xeon, Intel Xeon 6975P-C).", "r²SCAN single point, with a search for lower electronic states, in the DFT code, 3 runs (120 atoms): 653 to 2,335 s each on 16 vCPUs (AMD EPYC, Intel Xeon).", "r²SCAN relaxation, in which at least one calculation stopped for want of memory, 5 runs: 543 to 990 s each on 8 vCPUs (AMD EPYC 9755, Intel Xeon 6975P-C, Intel Xeon Platinum 8259CL).", "r²SCAN relaxation, 5 runs (120 atoms): 19 to 30 s each on one H100.", "r²SCAN single point, with a search for lower electronic states, in the DFT code, 3 runs (120 atoms): 87 to 139 s each on one H100.", "PBEsol single point, with a search for lower electronic states, in the DFT code, 3 runs (120 atoms): 47 to 56 s each on one H100.", "RPBE single point, with a search for lower electronic states, in the DFT code, 3 runs (120 atoms): 44 to 49 s each on one H100."]}